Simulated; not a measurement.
{"formula": "SrAgSbSe3", "space_group": "P2_1/m", "property": "large polarons", "method": {"name": "r²SCAN+rVV10, by Fröhlich's model and Feynman's solution of it, from the band masses, the Born charges and the vibrations at Γ, with the response to a field in r²SCAN", "program": "dft", "known_error": "In our tests on six simple semiconductors and halides, the electrons' coupling lay within 20% of the value that follows from measurements in five (listed by Devreese, arXiv:cond-mat/0004497) and was half of it in CuCl (whose measured phonon we took from memory), and holes, edges of d or f bands and compounds of Pb, Bi or Po weren't tested."}, "notes": ["Spin–orbit coupling is left out. Where an edge is made of the levels of Sb or Se, other than s levels, it can change that carrier's mass severalfold, and the other values change with the mass.", "Masses are in electron masses, at the polar phonons' energy from each band edge, and α is the Fröhlich coupling. The model leaves out short-range forces, which can trap a carrier whatever its α.", "Here k is in the reciprocal vectors of the cell that is given.", "The remaining notes are on the crystal's structure and ground state.", "r²SCAN+rVV10 puts Cu's and Ag's filled d levels too high, so such a compound's gap is typically 0.6 to 1.1 eV too narrow, and can close."], "caution": "Some of these results are doubtful; see the notes after them.", "values": {"electron_frohlich_coupling": 1.42, "electron_polaron_binding_meV": 26, "electron_polaron_mass_m_e": 0.38, "hole_frohlich_coupling": null, "hole_polaron_binding_meV": null, "hole_polaron_mass_m_e": null, "mean_longitudinal_polar_phonon_meV": 18}, "structure": {"cell": {"a": 8.382, "b": 4.177, "c": 9.255, "beta": 104.38}, "sites": [["Ag", "2e", 0.0869, 0.25, 0.0869], ["Sr", "2e", 0.1999, 0.25, 0.7532], ["Sb", "2e", 0.6779, 0.25, 0.6513], ["Se", "2e", 0.0975, 0.25, 0.3834], ["Se", "2e", 0.5631, 0.25, 0.3448], ["Se", "2e", 0.7409, 0.25, 0.9867]], "relaxed_in": "r²SCAN+rVV10", "starting_structure": "a calculated one from the Alexandria database"}, "ground_state": {"method": "r²SCAN+rVV10", "program": "dft", "energy_above_hull_meV_per_atom": 56, "magnetic_order": "none"}, "notes_on_the_results": {"notes": ["ε∞ is 9.84 and ε₀ is 107, and 1/ε∞ − 1/ε₀, as a mean over directions, is 0.0864. The longitudinal polar modes that screen most lie between 8 and 24 meV.", "Electrons, at the zone-boundary point k = (0.5, 0, −0.5): the conductivity mass is 0.26, and α uses ⟨√m⟩² = 0.36. Summed over the polar modes, α is 1.42, and with a mean phonon of 18 meV the length √(ħ/2mω) is 24.2 Å. The polaron is bound by 26.4 meV, and its mass is 0.38. With the band's anisotropy, the coupling adds to the polaron's mass, to first order, as α = 2.00 would in a round band. By direction and band, the masses run from about 0.12 to 4.8 or more, so one mass stands for them only roughly.", "Holes, at Γ: the conductivity mass is 0.96, and α uses ⟨√m⟩² = 1.6. Summed over the polar modes, α is 3.00, and with a mean phonon of 18 meV the length √(ħ/2mω) is 11.3 Å. The polaron is bound by 57.2 meV, and its mass is 3.5. With the band's anisotropy, the coupling adds to the polaron's mass, to first order, as α = 5.43 would in a round band. By direction and band, the masses run from about 0.30 to 56 or more, so one mass stands for them only roughly. The conductivity mass and the polaron's mass are unsure, since they depend on how the band is interpolated and averaged between the calculated directions. The band is no ellipsoid, and by a rough estimate its warping could change the polaron's mass by a tenth to a fifth. None of these numbers for the holes counts as a value, since in r²SCAN+rVV10 another valley at a point near k = (0, 0, 0.26), or a flat stretch of the band, lies within 0.05 eV of their edge, and the model leaves that out.", "Each band within 0.12 eV of an edge is calculated out to 0.4 Å⁻¹ from it, and interpolated smoothly between the calculated directions. The conductivity mass is from the carriers' mean squared speed in those bands, by Boltzmann's weights. Their kT is set to two fifths of the phonons' energy, so that a parabolic band's current would be carried at that energy.", "For the coupling and the range of masses, a band is taken as a parabola in each direction, which understates α and the polaron's mass where it flattens further out. Where it doesn't reach the phonons' energy, the parabola is fitted where it comes nearest to that, and is rough. In the coupling, a split-off band counts by its Boltzmann factor at 300 K, or is left out if it's over 0.04 eV away and flat in some direction. A polaron's mass is the conductivity mass times the factor that Feynman's whole solution gives for the ellipsoid that best fits its band.", "With so narrow a calculated gap, ε∞ and a light band's mass can be far off, and the polarons' values with them."]}, "run_times": {"this_property": ["r²SCAN+rVV10 finite-difference Γ-point phonons with their ground state, 2 runs (12 atoms): 1.7 min (72 k-points) and 4.3 min (300 k-points) on 16 vCPUs (AMD EPYC).", "r²SCAN DFPT permittivity and Born charges with their ground state (12 atoms, 72 k-points, 330-point k-mesh for the density and further k-points of its own for the field's response): 2.1 min on 16 vCPUs (AMD EPYC).", "r²SCAN+rVV10 single point with band energies, 2 runs (12 atoms, 72 k-points, bands at 105 k-points): 16 to 24 s each on 16 vCPUs.", "r²SCAN+rVV10 single point with band energies, 2 runs (12 atoms, 72 k-points, bands at 10 k-points): 19 to 20 s each on 4 vCPUs (Intel Xeon).", "r²SCAN+rVV10 single point with band energies (12 atoms, 72 k-points, bands at 169 k-points): 28 s on 4 vCPUs (Intel Xeon).", "Together these used 2.4 vCPU-hours."]}}